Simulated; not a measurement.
{"material": "Fm-3m Yb(110) on P6₃/mcm Hf₅Si₃(10-10)", "family": "joints between two conductors", "design": {"substrate": "Hf5Si3", "film": "Yb", "fit": 1}, "method": "One abrupt interface between two stoichiometric slabs in vacuum, at 0 K, with the film strained to the substrate. Indices are on the axes of each space group's standard setting. Each crystal was relaxed beforehand in r²SCAN+rVV10 in VASP. The learned potential PET-MAD ranked its faces and endings, and with D3 chose the arrangement, and but for magnetic metals and some other magnets set the film's thinning and inner displacements and each slab's far face, which DFT holds as they are. r²SCAN+rVV10 in our DFT code (PAW, 480 eV, dipole correction) relaxed up to 6 Å on each side of the interface, and the same atoms of each slab alone, for up to three pairs of endings. The values are those of the pair with the highest work of separation less the cost of its two cuts, which is the potential's less what the bare slabs gain in DFT.", "check_against_measurements": {"summary": "The works were compared with published values for 30 pairs. The 6 pairs of solid elements, whose values rest on estimated surface energies, were 0.27 J/m² off (root mean square), but the 24 of a metal on a carbide, nitride or boride, mostly measured as liquid drops and then raised by 28% (the median by which the solid metals' calculated surface energies exceed their liquids' measured surface tensions), were 1.3 J/m² too high on average, and their differences hardly beat predicting none (1.15 against 1.26 J/m²). The work functions of 41 faces, nearly all of elements, were 0.31 eV off, and 0.11 eV too low on average. Works between other compounds, and the distance, are unchecked. About a fifth of the library was added after this comparison: most of its magnets, ordered alloys and semimetals, every crystal of over 24 atoms, and those with Pr, Nd or a noble gas.", "properties": {"work of separation": {"bar": "missed, with an error in a change of 1.18 J/m², against a bar of 0.45 and 1.44 for predicting no change", "least_change_taken_as_resolved": "1.45 J/m²"}, "contact potential": {"bar": "missed, with an error in a change of 0.41 eV, against a bar of 0.30 and 0.82 for predicting no change", "least_change_taken_as_resolved": "0.45 eV"}}}, "warnings": ["Nothing tests how far the two crystals would react in time, or whether this interface could be grown. Other faces, endings or oxygen contents can give very different values."], "caution": "Some of these results are doubtful; see the notes after them.", "substrate": {"formula": "Hf5Si3", "space_group": "P6_3/mcm", "lattice_lengths_A": [7.846, 7.846, 5.456], "face": "(10-10)", "cells_in_the_ending": 1, "outer_planes_before_relaxing": "Si₂, Hf₂ at 0.4 Å, Hf₂ at 0.9 Å, Hf₂Si₂ at 2.7 Å", "on_the_relaxed_bare_face": "each element's outermost atom lies at a depth of 0.0 Å for Si and 0.4 Å for Hf", "bare_work_function_eV": 4.51}, "film": {"formula": "Yb", "space_group": "Fm-3m", "lattice_lengths_A": [5.35, 5.35, 5.35], "face": "(110)", "cells_in_the_ending": 1, "outer_planes_before_relaxing": "Yb, Yb at 1.9 Å", "note": "The lattice lengths are the unstrained crystal's, and the bare levels the strained film's.", "bare_work_function_eV": 2.79}, "fit": "2 cells of Yb(110) on 1 of Hf₅Si₃(10-10), with [001] along [0001], in 42.8 Å² and 46 atoms; the film is strained by +3.7% and +2.0% in the plane and −0.9% along its normal", "values": {"work_of_separation_J_per_m2": 2.27, "shortest_distance_across_A": 2.82, "contact_potential_eV": -1.71}, "standard_errors": {"work_of_separation_J_per_m2": 0.01, "contact_potential_eV": 0.36, "shortest_distance_across_A": 0.06}, "definitions": {"work_of_separation_J_per_m2": "The energy to part the interface into two relaxed slabs, with the film still strained.", "shortest_distance_across_A": "The shortest distance between an atom of the substrate and one of the film.", "contact_potential_eV": "The film's work function less the substrate's, on the bare faces that join.", "standard_errors": "Rough allowances for tied endings, a field in a slab, charge in r²SCAN's bands or a semimetal's gap on the k-mesh. They aren't statistical, and leave out the method's own error."}, "search": ["the learned potential PET-MAD, with D3's dispersion, relaxed 30 placings of 3 pairs of endings, and has a work of separation of 1.74 J/m² for this one", "Hf₅Si₃ ends, before relaxing and in one cell of its face, in Si₂, Hf₂ at 0.4 Å, Hf₂ at 0.9 Å, Hf₂Si₂ at 2.7 Å", "the potential has no spin, and was given Ca in place of Yb"], "other_endings": ["in the same DFT with Hf₅Si₃ ending in Hf₂, Hf₂ at 0.5 Å, Si₂ at 0.9 Å, Si₂ at 2.4 Å, which ranks 0.05 J/m² behind: contact potential −0.99 eV and work of separation 2.29 J/m², with a bare work function of 3.79 eV for Hf₅Si₃ and Yb–Si nearest across (its joined cell's furthest atom, of Yb, moved 0.77 Å)", "in the same DFT with Hf₅Si₃ ending in Hf₂Si₂, Hf₂ at 1.7 Å, Hf₂ at 2.3 Å, Si₂ at 2.7 Å, which ranks 0.06 J/m² behind: contact potential −1.03 eV and work of separation 2.27 J/m², with a bare work function of 3.83 eV for Hf₅Si₃ and Yb–Si nearest across (its joined cell's furthest atom, of Yb, moved 2.31 Å; less sure, for a rearranged joined cell)", "another pair of endings ties with the first, in this ranking or in the potential's alone, so its values could have come first"], "bonding": "shortest distance across 2.82 Å (Yb–Si, the film's atom first); contacts within 1.17 times their covalent radii and 0.7 Å of both atoms' shortest: Yb–Si 16.4 per nm² at 2.82–3.41 Å, Yb–Hf 14.0 per nm² at 2.97–3.54 Å", "structure": {"cell_A": [[5.456, 0.0, 0.0], [0.0, 7.846, 0.0], [0.0, 0.0, 40.32]], "symbols": "Si Si Hf Hf Hf Hf Hf Hf Si Si Hf Hf Hf Hf Si Si Si Si Hf Hf Hf Hf Hf Hf Si Si Hf Hf Hf Hf Si Si Yb Yb Yb Yb Yb Yb Yb Yb Yb Yb Yb Yb Yb Yb", "substrate_atoms": 32, "positions_from_the_learned_potential_A": [[4.09, 5.48, 7.37], [1.36, 2.38, 7.37], [5.45, 0.0, 7.74], [2.73, 0.01, 7.74], [1.36, 4.94, 8.21], [4.09, 2.92, 8.21], [4.09, 5.89, 10.04], [1.36, 1.96, 10.04], [4.09, 0.88, 9.99], [1.36, 6.97, 9.99], [4.09, 2.94, 11.72], [1.36, 4.91, 11.72], [0.0, 0.0, 12.27], [2.73, 0.0, 12.27], [1.36, 2.39, 12.66], [4.09, 5.45, 12.66], [4.09, 1.53, 14.15], [1.36, 6.31, 14.15], [5.45, 3.91, 14.53], [2.72, 3.92, 14.54], [1.36, 0.99, 15.15], [4.1, 6.86, 15.05], [4.08, 2.02, 16.78], [1.36, 5.93, 16.79], [4.13, 4.8, 16.78], [1.33, 3.1, 16.85], [4.09, 7.03, 18.22], [1.37, 1.17, 18.75], [5.43, 4.06, 19.19], [2.71, 4.13, 19.02], [1.23, 6.46, 19.47], [4.11, 1.62, 19.41], [3.54, 7.19, 32.95], [0.81, 1.3, 31.03], [3.53, 7.19, 29.12], [0.81, 1.3, 27.12], [3.52, 7.13, 25.12], [0.76, 1.05, 23.12], [3.64, 6.88, 21.26], [3.54, 3.26, 32.95], [0.81, 5.23, 31.03], [3.53, 3.27, 29.12], [0.81, 5.23, 27.12], [3.54, 3.23, 25.32], [0.82, 5.05, 22.92], [3.43, 2.9, 21.86]], "relaxed_positions_A": [[4.09, 5.48, 7.37], [1.36, 2.38, 7.37], [5.45, 0.0, 7.74], [2.73, 0.01, 7.74], [1.36, 4.94, 8.21], [4.09, 2.92, 8.21], [4.09, 5.89, 10.04], [1.36, 1.96, 10.04], [4.09, 0.88, 9.99], [1.36, 6.97, 9.99], [4.09, 2.94, 11.72], [1.36, 4.91, 11.72], [0.0, 0.0, 12.27], [2.73, 0.0, 12.27], [1.36, 2.39, 12.66], [4.09, 5.45, 12.66], [4.09, 1.53, 14.15], [1.36, 6.31, 14.15], [5.46, 3.91, 14.53], [2.73, 3.92, 14.54], [1.36, 0.98, 15.14], [4.09, 6.85, 15.07], [4.09, 1.99, 16.81], [1.36, 5.89, 16.81], [4.11, 4.76, 16.8], [1.35, 3.1, 16.83], [4.14, 6.96, 18.22], [1.4, 1.07, 18.53], [5.43, 3.96, 19.13], [2.71, 4.02, 19.06], [1.23, 6.4, 19.52], [4.08, 1.51, 19.49], [3.69, 8.6, 31.65], [0.96, 2.72, 29.73], [3.69, 8.61, 27.82], [0.96, 2.72, 25.81], [3.68, 8.4, 24.29], [0.89, 1.01, 21.71], [3.7, 6.7, 21.15], [3.69, 4.68, 31.65], [0.96, 6.65, 29.73], [3.69, 4.69, 27.82], [0.96, 6.64, 25.81], [3.69, 4.75, 24.55], [0.96, 5.07, 22.32], [3.62, 2.96, 21.87]], "largest_force_eV_per_A": 0.051}, "notes_on_the_results": {"warnings": ["The joined cell has rearranged, moving an atom of Yb in Yb by 2.4 Å, and another search could end elsewhere.", "In the joined cell, through much of the slab of Yb, some distances between neighbours have changed by about 0.5 Å beyond any strain, so it may no longer have the structure that is named."]}, "run_times": ["structure search with the learned potential PET-MAD and D3 (46 atoms): 118 s on 16 vCPUs (AMD EPYC).", "r²SCAN+rVV10 relaxation of a slab in our DFT code, 5 runs (14 to 46 atoms): 127 to 4,490 s each on 16 vCPUs (AMD EPYC, Intel Xeon).", "r²SCAN+rVV10 single point of a slab in our DFT code, 4 runs (14 to 46 atoms): 115 to 1,069 s each on 16 vCPUs (AMD EPYC).", "r²SCAN+rVV10 relaxation of a slab in our DFT code, 3 runs (32 atoms): 39 to 44 s each on 16 vCPUs (AMD EPYC).", "r²SCAN+rVV10 single point of a slab in our DFT code, 3 runs (32 atoms): 35 to 105 s each on 16 vCPUs (AMD EPYC)."]}